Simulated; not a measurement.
{"formula": "LaCu3Ru4O12", "space_group": "Im-3", "property": "electric field gradients and quadrupole couplings", "method": {"name": "r²SCAN", "program": "dft", "known_error": "In our tests on 74 crystals, none a known magnet or with a U, 83 quadrupole couplings lay typically 10% from the measured ones, but small ones can be far off, and in four salts with nearly degenerate d orbitals Fe's Mössbauer splittings were mostly 1.6 to 3 times too large."}, "notes": ["The gradients are for atoms at rest. Vzz is the tensor's principal value of largest size. A coupling is the size of eQVzz/h, for the isotope's tabulated quadrupole moment Q (Stone, IAEA, INDC(NDS)-0833, 2021).", "The gradients are those of the magnetic state, whose order, uneven filling of the orbitals or slight distortion can give a site a gradient or an asymmetry that the structure's symmetry forbids. Where it makes a site's atoms differ, the largest is given. An NQR line leaves out the hyperfine field of that order, which would split it.", "The remaining notes are on the crystal's structure and ground state.", "r²SCAN binds monovalent Cu in oxides too weakly against divalent Cu and the metal, by about 0.1 eV for each Cu atom in our test against measurement. So it makes Cu₂O unstable against CuO and Cu, though the real one is stable.", "Without a U, r²SCAN can turn an insulating oxide or halide with moments into a metal.", "r²SCAN can give a metal moments that are too large, or that the real one lacks, and can choose the wrong order."], "caution": "Some of these results are doubtful; see the notes after them.", "structure": {"cell": {"a": 7.471}, "sites": [["La", "2a", 0, 0, 0], ["Cu", "6b", 0, 0.5, 0.5], ["Ru", "8c", 0.25, 0.25, 0.25], ["O", "24g", 0, 0.1727, 0.3084]], "relaxed_in": "r²SCAN", "starting_structure": "a calculated one from the Materials Project"}, "values": {"sites": {"La": {"Vzz_1e21_V_per_m2": 0.0}, "Cu": {"Vzz_1e21_V_per_m2": -6.44, "asymmetry": 0.35, "Vzz_axis": "along ⟨100⟩", "isotope": "63Cu", "quadrupole_coupling_size_MHz": 34.3, "highest_NQR_line_MHz": 17.5}, "Ru": {"Vzz_1e21_V_per_m2": 1.18, "asymmetry": 0.0, "isotope": "101Ru", "quadrupole_coupling_size_MHz": 13.2, "highest_NQR_line_MHz": 3.95}, "O": {"Vzz_1e21_V_per_m2": -8.25, "asymmetry": 0.38, "isotope": "17O", "quadrupole_coupling_size_MHz": 5.1, "highest_NQR_line_MHz": 1.49}}}, "ground_state": {"method": "r²SCAN", "program": "dft", "energy_above_hull_meV_per_atom": 9, "magnetic_order": "ferrimagnetic"}, "notes_on_the_results": {"notes": ["By Löwdin's projections, Cu's d orbitals hold 9.32 electrons, and dxy + dx²−y² − (dxz + dyz)/2 − dz² is −0.56, with z along the axis of Vzz. These counts move charge from anions to cations, so they compare only between sites with like neighbours, and to about 0.03 electron. A positive imbalance makes Vzz more positive, but uneven p orbitals, which aren't counted, often outweigh it.", "At Ru and O, a coarser mesh of k-points may change the gradient by up to a quarter, or by 0.04 × 10²¹ V/m² where it is small.", "The remaining notes are on the crystal's structure and ground state.", "The ground state leaves out spin–orbit coupling, which is strong on Ru, and can change or remove the moments, and with them the order and any gap."]}, "run_times": {"this_property": ["r²SCAN single point with electric field gradients, 2 runs (20 atoms, spin-polarised): 28 s (8×8×8 k-mesh) and 38 s (864 k-points) on 16 vCPUs.", "r²SCAN single point (20 atoms, 8×8×8 k-mesh, spin-polarised): 36 s on 16 vCPUs (AMD EPYC).", "Together these used 27 vCPU-minutes."]}}